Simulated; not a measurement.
{"formula": "Rb2ScNp3O12", "space_group": "C2/m", "property": "Bader charges", "method": {"name": "r²SCAN+U (U = 1 eV on Np), with Bader's analysis of the density", "program": "our DFT code", "known_error": "In our tests on over 100 crystals, our DFT code's and VASP's mean charges of an element differed by 0.01 e in the median, and by about 0.3 e at most, in perchlorates, where our DFT code's match a calculation with all the electrons."}, "notes": ["Sites are numbered by element in the order of the structure's list, and are given only where an element's atoms differ by 0.05 e or more.", "A Bader charge is not an oxidation state: in a salt it's usually smaller, and in an alloy it also counts how the atoms share the space.", "Our own script averages the atoms' charges, and gives any maximum of the density on a bond between two like atoms of a non-metal or metalloid to those atoms.", "The values leave out spin–orbit coupling.", "The remaining notes are on the crystal's structure and ground state.", "The ground state's moments on neptunium are the spins alone, without the orbital moments that spin–orbit coupling brings. The real moments on neptunium, and their order, may be quite different, or they may vanish.", "With spin–orbit coupling a gap in r²SCAN+U is usually too narrow, so it needn't be nearer the real one than the gap without.", "r²SCAN+U can choose the wrong magnetic order, or give one to a crystal that really has none.", "With a U, an order of the f orbitals can distort a crystal far more than it really does."], "structure": {"cell": {"a": 12.775, "b": 7.831, "c": 7.558, "beta": 121.85}, "sites": [["Rb", "4i", 0.3832, 0, 0.6498], ["Sc", "2a", 0, 0, 0], ["Np", "2c", 0, 0, 0.5], ["Np", "4e", 0.25, 0.25, 0], ["O", "4i", 0.0618, 0, 0.3177], ["O", "4i", 0.3219, 0, 0.0673], ["O", "8j", 0.1242, 0.1878, 0.6742], ["O", "8j", 0.1279, 0.1929, 0.0641]], "relaxed_in": "r²SCAN+U (U = 1 eV on Np)", "starting_structure": "a calculated one from the Alexandria database"}, "values": {"mean_charges_e": {"Rb": 0.93, "Sc": 2.16, "Np": 2.91, "O": -1.06}, "charges_of_unlike_sites_e": {"Np1": 2.99, "Np2": 2.88, "O1": -1.03, "O2": -1.09, "O3": -1.06, "O4": -1.07}, "mean_basin_volumes_Å3": {"Rb": 31.7, "Sc": 8.3, "Np": 13.8, "O": 16.9}}, "ground_state": {"method": "r²SCAN+U", "program": "our DFT code", "energy_above_hull_meV_per_atom": 55, "magnetic_order": "antiferromagnetic"}, "notes_on_the_results": {"notes": ["The remaining notes are on the crystal's structure and ground state.", "The crystal's relaxation began in space group R-3m with 18 atoms in the primitive cell, and didn't keep that symmetry."]}, "run_times": {"this_property": ["Our DFT code, r²SCAN+U single point with Bader charges (18 atoms, 5×5×5 k-mesh, spin-polarised): 86 s on 16 vCPUs (Intel Xeon)."]}}